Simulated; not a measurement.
{"formula": "Ta4Rh5Ir", "space_group": "P-1", "property": "electric field gradients and quadrupole couplings", "method": {"name": "r²SCAN", "program": "dft", "known_error": "These runs use's own PAW data, which differ from the ground state's."}, "notes": ["The gradients are for atoms at rest. Vzz is the tensor's principal value of largest size. A coupling is the size of eQVzz/h, for the isotope's tabulated quadrupole moment Q (Stone, IAEA, INDC(NDS)-0833, 2021). A site's number counts its element's sites in the structure's order.", "Spin–orbit coupling is left out, which can move the gradients at and beside Ta and Ir. In our tests it moved some heavy elements' by next to nothing, and Bi's in Bi₂Se₃ by over half."], "caution": "Some of these results are doubtful; see the notes after them.", "values": {"sites": {"Ta1": {"Vzz_1e21_V_per_m2": -5.99, "asymmetry": 0.39, "isotope": "181Ta", "quadrupole_coupling_size_MHz": 459, "highest_NQR_line_MHz": 96.9}, "Ta2": {"Vzz_1e21_V_per_m2": -3.76, "asymmetry": 0.12, "isotope": "181Ta", "quadrupole_coupling_size_MHz": 288, "highest_NQR_line_MHz": 61.7}, "Rh1": {"Vzz_1e21_V_per_m2": 2.66, "asymmetry": 0.75}, "Rh2": {"Vzz_1e21_V_per_m2": 2.31, "asymmetry": 0.82}, "Rh3": {"Vzz_1e21_V_per_m2": -2.8, "asymmetry": 0.6}, "Ir": {"Vzz_1e21_V_per_m2": 3.83, "asymmetry": 0.8, "Vzz_axis": "at 22° to its shortest bond (to Ta)", "isotope": "191Ir", "quadrupole_coupling_size_MHz": 75.6, "highest_NQR_line_MHz": 41.6}}}, "structure": {"cell": {"a": 4.761, "b": 5.534, "c": 6.351, "alpha": 76.18, "beta": 74.03, "gamma": 75.53}, "sites": [["Ta", "2i", 0.1959, 0.8144, 0.6245], ["Ta", "2i", 0.3713, 0.6231, 0.1929], ["Rh", "1a", 0, 0, 0], ["Rh", "2i", 0.2166, 0.3115, 0.5948], ["Rh", "2i", 0.3915, 0.0991, 0.2077], ["Ir", "1c", 0, 0.5, 0]], "relaxed_in": "r²SCAN", "starting_structure": "a calculated one from the Alexandria database"}, "ground_state": {"method": "r²SCAN", "program": "dft", "energy_above_hull_meV_per_atom": 46, "magnetic_order": "none"}, "notes_on_the_results": {"notes": ["By Löwdin's projections in the DFT code, Ir's d orbitals hold 7.91 electrons, and dxy + dx²−y² − (dxz + dyz)/2 − dz² is +0.02, with z along the axis of Vzz. These counts move charge from anions to cations, so they compare only between sites with like neighbours, and to about 0.03 electron. A positive imbalance makes Vzz more positive, but uneven p orbitals, which aren't counted, often outweigh it.", "The gradient at Ir is less sure than the known error says.", "At Ta1, Ta2, Rh1, Rh2 and Rh3, a coarser mesh of k-points may change the gradient by up to a quarter, or by 0.04 × 10²¹ V/m² where it is small.", "Where the asymmetry is near 1, Vzz's sign and axis say little."]}, "run_times": {"this_property": ["r²SCAN single point with electric field gradients (10 atoms, 2,574 k-points): 81 s on 16 vCPUs (Intel Xeon).", "r²SCAN single point with electric field gradients on a coarser k-mesh as a check (10 atoms, 1,260 k-points): 94 s on 16 vCPUs (Intel Xeon).", "r²SCAN single point (10 atoms, 616 k-points): 42 s on 16 vCPUs (Intel Xeon).", "Together these used 58 vCPU-minutes."]}}